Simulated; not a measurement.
{"formula": "In6I3BrCl2", "space_group": "C2/m", "property": "orbital make-up of the electronic states", "method": {"name": "r²SCAN+rVV10, with Löwdin's projections of the states", "program": "our DFT code", "known_error": "In our tests on 61 crystals, our DFT code and VASP agreed within 0.05 eV on a centre and 1 point on a share nine times in ten, but another choice of orbitals often changes a share by 10 to 60% of itself, and typically moves a centre by 0.1 eV, or by 0.3 for an early metal's d and 0.7 for a metal's p."}, "notes": ["Our DFT code projects the states on free atoms' orbitals, made orthogonal by Löwdin's method, and our own script averages over energy, so counts and shares are approximate.", "A shell's centre is the mean energy of the middle 80% of its filled states, over all its element's atoms, and its marks are the means around their 10% and 90% points. Its count includes its share of the bonds, so a formally empty shell has one too.", "Energies are from the valence-band top, and states are counted down to −17 eV. A shell may have gaps between its marks, so its centre is a mean and needn't be a level. Weight in a distant band can pull a mark far out, and the centre too.", "The shares of the highest filled and the lowest empty state are means over any states that are degenerate with them. Those within 0.3 eV can differ, since a flatter band nearby can outweigh that state.", "The rest of the states lies in shells that aren't named, such as most elements' outer s, or in no orbital, as between the atoms.", "These states are calculated without spin–orbit coupling, which would split Br 4p, I 5p and In 5p."], "caution": "The crystal's structure or ground state is in some doubt; see the notes after the results.", "values": {"filled_shells": {"In 5s": {"electrons_per_atom": 1.7, "centre_eV": -3.54, "lower_mark_eV": -6.1, "upper_mark_eV": -0.8}, "In 5p": {"electrons_per_atom": 1.1, "centre_eV": null, "lower_mark_eV": null, "upper_mark_eV": -1.4}, "I 5p": {"electrons_per_atom": 5.2, "centre_eV": -2.72, "lower_mark_eV": -4.8, "upper_mark_eV": -1.4}, "Br 4p": {"electrons_per_atom": 5.3, "centre_eV": -3.26, "lower_mark_eV": -5.2, "upper_mark_eV": -1.5}, "Cl 3p": {"electrons_per_atom": 5.4, "centre_eV": -3.94, "lower_mark_eV": -5.7, "upper_mark_eV": -2.0}}, "shares_within_0.3_eV_of_the_valence_band_top_percent": {"In 5s": 55, "I 5p": 19, "In 5p": 9, "Cl 3p": 9, "Br 4p": 6, "the rest": 2}, "shares_within_0.3_eV_of_the_conduction_band_bottom_percent": {"In 5p": 75, "In 5s": 8, "I 5p": 5, "Cl 3p": 2, "Br 4p": 1, "the rest": 10}, "shares_of_the_highest_filled_state_percent": {"In 5s": 58, "I 5p": 19, "Cl 3p": 8, "Br 4p": 7, "In 5p": 6, "the rest": 2}, "shares_of_the_lowest_empty_state_percent": {"In 5p": 74, "In 5s": 9, "I 5p": 4, "Cl 3p": 2, "Br 4p": 1, "the rest": 9}}, "structure": {"cell": {"a": 19.323, "b": 4.477, "c": 9.856, "beta": 106.46}, "sites": [["In", "4i", 0.1597, 0, 0.6235], ["In", "4i", 0.2282, 0, 0.1782], ["In", "4i", 0.4713, 0, 0.226], ["I", "2a", 0, 0, 0], ["I", "4i", 0.347, 0, 0.6076], ["Br", "2c", 0, 0, 0.5], ["Cl", "4i", 0.3241, 0, -0.0003]], "relaxed_in": "r²SCAN+rVV10", "starting_structure": "a calculated one from the Alexandria database"}, "ground_state": {"method": "r²SCAN+rVV10", "program": "our DFT code", "energy_above_hull_meV_per_atom": 51, "magnetic_order": "none"}, "notes_on_the_results": {"notes": ["Part of In 5p lies far down, among the s bands, which pull its lower mark down to −13.8 eV, and can pull its centre too, which comes out at −4.49 eV, so neither is given as a value.", "The remaining notes are on the crystal's structure and ground state.", "The crystal's relaxation moved far from the starting structure.", "At its size, the gap in r²SCAN+rVV10 is typically 20 to 40% too narrow, by our tests, and can be under half the real one."]}, "run_times": {"this_property": ["Our DFT code, r²SCAN+rVV10 single point with density of states (12 atoms, 108 k-points, 1,014-point k-mesh for the density of states): 40 s on 16 vCPUs (AMD EPYC)."]}}